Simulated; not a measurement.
{"formula": "Ti2Ge", "space_group": "Pnma", "property": "magnetic ground state among collinear orders", "method": {"name": "r²SCAN", "program": "dft", "known_error": "On metals with no moment on V to Ni or in an f shell in our tests, it told rightly whether a magnet has a net moment or is an antiferromagnet in 4 of 7, gave moments to 7 of 18 that have no magnetic order, and made weak magnets' moments several times too large. Its competing phases and elements may have used any of our builds. Put on one zero, their energies agreed within 0.13 meV per atom in nine of ten, but about one magnetic run in fifty ended in another state."}, "notes": ["The moments are spins alone, and a site's is that within a sphere whose radius is about 0.4 of its atom's shortest bond.", "A label such as Ti1 counts that element's sites, in the structure's order."], "caution": "Some of these results are doubtful; see the notes after them.", "values": {"magnetic_order": "antiferromagnetic", "kind_of_order_is_decided_in_this_method": false, "net_moment_μB_per_formula_unit": 0.0, "site_moments_μB": {"Ti1": [0.46, -0.46], "Ti2": [0.47, -0.47]}, "list_of_orders": [{"order": "parallel spins (0.5 μB on only half of the Ti)", "energy_meV_per_magnetic_atom": 0}, {"order": "spins opposed in none of the Ti2–Ti2 pairs at 2.75 Å, all of the Ti1–Ti2 pairs at 2.82 Å and half at 2.84 Å", "energy_meV_per_magnetic_atom": 0.2}, {"order": "spins opposed in none of the Ti2–Ti2 pairs at 2.75 Å, all of the Ti1–Ti2 pairs at 2.82 Å and none at 2.84 Å (0.2 to 0.6 μB on only 3/4 of the Ti)", "energy_meV_per_magnetic_atom": 1.2}, {"order": "the ground state's order (spins opposed in all of the Ti2–Ti2 pairs at 2.75 Å, none of the Ti1–Ti2 pairs at 2.82 Å and none at 2.84 Å)", "energy_meV_per_magnetic_atom": 4.1}]}, "structure": {"cell": {"a": 5.416, "b": 4.279, "c": 8.23}, "sites": [["Ti", "4c", 0.1069, 0.25, 0.1929], ["Ti", "4c", 0.1547, 0.25, 0.5379], ["Ge", "4c", 0.184, 0.25, 0.864]], "relaxed_in": "r²SCAN", "starting_structure": "a calculated one from the Open Quantum Materials Database"}, "ground_state": {"method": "r²SCAN", "program": "dft", "energy_above_hull_meV_per_atom": 68}, "notes_on_the_results": {"notes": ["By their coarse meshes of k-points, the list's energies can be several meV off.", "The crystal lies 68 meV per atom above another structure of this formula, one from Alexandria in space group P-62m.", "The magnetic order is undecided, since the lowest states are too close to rank with confidence. One of them has a net moment of 0.6 μB per formula unit, and the values are for another. Spins are opposed in all of the Ti2–Ti2 pairs at 2.79 Å and in none of the Ti1–Ti2 pairs at 2.81 Å. The spins form (100) layers 1.4 Å apart, two up and two down. DFT often gives a metal weak moments that the real one lacks, so this one's may not be real.", "This is the lowest state found from 14 collinear starts. The list's distances and energies, per Ti, are from rougher runs with fewer k-points, on the structure relaxed from parallel spins. With the two compared states relaxed and with the full k-points, this state lies 0.1 meV per Ti below parallel spins. The list leaves out further states, from +2.8 up."]}}